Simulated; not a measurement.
{"film": "amorphous In–Ga oxide (In:Ga = 1:2)", "defect": "one added H", "method": "Plane-wave PAW DFT in VASP 6.6.1, with the potentials In_d, Ga_d_GW, Zn, O and H, at 450 eV, in a periodic amorphous cell of about 72 metal atoms, made self-consistent at the one k-point (¼, ¼, ¼). Each run begins with a rough one in PBEsol, which in a charged cell gives a BRMIX warning, as it starts from neutral atoms. Every run is a single point at a structure that r²SCAN relaxed in our DFT code, in a cell that a learned potential had quenched. A defect's structure is a minimum from a search about one site. It needn't be the lowest there, nor its charge the stable one. The cell has one defect for about 100 O, and a uniform background cancels any charge. Its O are matched to the perfect film's by the least movement, which also names any vacant site, and a distance from the defect is from the nearest of that site and its H. r²SCAN and LAK are meta-GGAs, and HSE06 is a screened hybrid. A shift is a core electron's binding energy, as XPS sees it, less its element's mean in the perfect cell. An initial-state shift has no hole, and is that of the depth of r²SCAN's 1s level, for the metals too. A shift with the hole comes from the cost in total energy of taking an electron from one atom's O 1s, In 3d, Ga 2p or Zn 2p shell and out of the cell, while the valence electrons relax, without spin, and the atoms and the other core electrons are held. That cost less the 1s level's depth is set against its mean over eight O, or two atoms of that metal, drawn at random from the perfect cell, and the difference is added to the initial-state shift. A defect's cell is aligned with the perfect one on the levels of the half of the atoms that lie furthest from the defect. The atoms described are any hydroxyl's O, the nearest metal to any H on metal and, where electrons are trapped, the nearby metal or pair of metals whose spheres gain most s electrons in r²SCAN. Beside an H, those must also match the metals that hold the electrons in our DFT code. If that leaves no O or no metal, the most changed one is added, which is that within 4 Å whose 1s level the defect moves most, up or down. In, Ga and Zn count as bonded to O within 2.65, 2.35 and 2.5 Å, and to H within 2.45, 2.2 and 2.25, and H to O within 1.3.", "film's_making": "The film is modelled by 8 cubic, periodic and stoichiometric cells of 180 atoms, with no surface and no hydrogen of their own. A learned potential cooled each from a melt, at 10 K/ps from 1,900 to 700 K, at no pressure. r²SCAN relaxed the cells to zero pressure, though a cube keeps a shear stress of about 1 GPa, and aged them: it put a vacancy (neutral, and +2) or a proton at each O, or a hydride beside each metal atom, relaxed, undid that and relaxed again, and kept any form that was over 0.04 eV lower with no O–O or metal–metal bond. A wider search can still find lower ones. A sputtered or ALD film isn't made so, and its structure may differ.", "known_errors": "An initial-state shift can have the wrong sign beside a defect: in our first 450 or so defects, r²SCAN's hole added 0.4 to 1.0 eV at a hydroxyl, and took 0.3 to 1.0 eV from a metal with trapped electrons, 0.2 ± 0.1 from a hydride's metal and 0.1 ± 0.2 from an O beside a vacancy. Beside a charged defect that was alone, with no free carriers, the shifts would be roughly 0.2 eV higher for each positive charge and lower for each negative one, which can be 100% of them, and that isn't added. The few drawn atoms leave the zero of the shifts with a hole unsure by about 0.04 eV, or 8% of a shift of 0.5 eV. In five defects' cells, a cutoff of 600 eV or four k-points moved r²SCAN's shifts by at most 0.01 eV, or 2% of their mean size. Between gases, such shifts were within about 5% of those of PySCF with all electrons, though each metal had only two or three gases. No larger cell was tried, and no second code has repeated a film.", "lab_check": "Against hydroxyls' measured O 1s shifts in eight crystalline hydroxides and oxyhydroxides, r²SCAN's were 14% (0.16 eV) off on average, mostly too small, which passes our bar of 25%. LAK's and HSE06's were 12% off. In amorphous InGaZnO₄, ZnGa₂O₄ and ZnAl₂O₄, seven separations of O 1s from a metal's line, less the same in that metal's own oxide, were 92% (0.23 eV) off in r²SCAN, which misses that bar, though the sources themselves scatter by 0.1 to 0.3 eV. The shifts of metal–metal bonds in GaSe and InSe had the right sign and were 33% too small, but are too few for a test. No shift at a vacancy or a hydride was checked.", "series": "XPS shifts: added H atoms in amorphous In–Ga oxide (In:Ga = 1:2)", "cell": {"name": "cell 4, site 100", "atoms_with_no_defect": "In24 Ga48 O108", "side_Å": 13.1, "film's_density_g/cm³": 5.82}, "charge": "−1", "hydrogen_is": "H on metal", "atoms_within_4_Å_of_the_defect_or_described_below,_by_their_numbers_in_this_cell,_xyz_in_Å": "H 180: 0.00 0.00 0.00; Ga 60: -0.67 1.44 -0.37; In 4: -0.68 -1.10 1.35; O 100: 0.70 -2.37 0.15; O 165: -2.42 0.96 -0.57; O 112: -0.06 1.74 -2.02; O 154: 2.59 0.68 0.68; O 151: 0.03 2.67 0.81; Ga 38: 1.44 -2.00 -1.49; O 146: 0.64 -0.47 2.77; O 110: -2.28 0.05 2.16; O 90: 0.86 -0.92 -2.90; Ga 67: 2.27 0.11 2.40; O 138: -2.25 -2.47 0.93; In 15: -0.81 0.32 -3.46; O 83: -2.11 -1.17 -2.71; In 21: 2.20 2.76 1.07; O 103: 3.28 -1.49 -1.33; In 8: 1.86 2.33 -2.57; Ga 39: 3.96 -0.08 -0.27; In 9: -3.68 1.15 1.04", "about_this_form": ["This form came from a search for H on metal, which usually isn't the lowest at this charge: in r²SCAN a hydroxyl beside a metal–metal bond is often lower."], "atoms": [{"line": "O 1s of atom 138", "is": "the most changed O within 4 Å", "neighbours_(and_how_many_O_each_metal_has)": "Ga at 1.86 Å (4 O), Ga at 1.89 Å (5 O), In at 2.13 Å (4 O)", "from_the_defect_Å": 3.47, "in_the_perfect_film": "Ga at 1.83 Å (5 O), Ga at 1.90 Å (5 O), In at 2.10 Å (5 O)", "moved_from_there_Å": 0.13, "initial-state_shift_in_r²SCAN_eV": 0.22, "of_which_the_change_from_the_perfect_film_eV": 0.52, "shift_with_the_hole_eV": {"r²SCAN": 0.32, "LAK": 0.32, "HSE06": 0.32}}, {"line": "Ga 2p of atom 60", "is": "the nearest metal to an H on metal", "neighbours": "O at 1.79, 1.82 and 1.84 Å; H at 1.63 Å; nearest metal In at 3.06 Å", "from_the_defect_Å": 1.63, "in_the_perfect_film": "O at 1.76, 1.80, 1.84 and 1.95 Å; nearest metal In at 2.87 Å", "moved_from_there_Å": 0.55, "initial-state_shift_in_r²SCAN_eV": -0.32, "of_which_the_change_from_the_perfect_film_eV": 0.11, "shift_with_the_hole_eV": {"r²SCAN": -0.57, "LAK": -0.59, "HSE06": -0.57}}], "other_atoms_within_4_Å": {"columns": "the atom (and its neighbours), its distance from the defect in Å, its initial-state shift in r²SCAN, and the change in that from the perfect film, in eV", "rows": ["In 4 (4 O and 1 H, was 5 O) 1.87 0.17 0.38", "O 100 (In2Ga) 2.48 0.14 -0.10", "O 165 (In2Ga) 2.66 -0.60 -0.36", "O 112 (In2Ga) 2.67 -0.60 -0.14", "O 154 (InGa2) 2.77 0.35 0.13", "O 151 (In2Ga) 2.79 -0.06 0.00", "Ga 38 (4 O) 2.88 -0.21 0.06", "O 146 (InGa) 2.88 -0.89 0.07", "O 110 (In2Ga, was In2Ga2) 3.14 -0.41 -0.06", "O 90 (InGa2) 3.17 -0.66 0.00", "Ga 67 (4 O) 3.30 0.00 0.06", "In 15 (6 O) 3.57 -0.48 -0.09", "O 83 (In2Ga) 3.63 -0.52 -0.08", "In 21 (6 O) 3.69 0.22 0.04", "O 103 (Ga3) 3.84 0.01 -0.03", "In 8 (5 O) 3.93 -0.02 -0.07", "Ga 39 (5 O) 3.97 0.07 -0.03", "In 9 (5 O, was 6 O) 3.99 -0.23 -0.24"]}, "initial-state_shifts_in_r²SCAN_of_the_cell's_108_O": {"mean_change_from_the_perfect_film_of_the_11_within_4_Å_eV": 0.0, "greatest_eV": {"here": 0.86, "at_the_same_sites_in_the_perfect_film": 0.87}, "number_over_+0.8_eV": {"here": 2, "at_the_same_sites_in_the_perfect_film": 2}}, "rough_addition_to_the_shifts_beside_the_defect_if_it_were_alone,_with_no_background_or_free_carriers,_as_a_point_charge_in_the_film's_calculated_static_permittivity_eV": -0.2, "mean_seconds_for_one_hole_on_16_vCPUs,_with_the_last_two_starting_from_r²SCAN's_orbitals": {"the start in PBEsol": 243, "r²SCAN": 433, "LAK": 576, "HSE06": 2590}, "run_times": ["r²SCAN ground state, with core levels and field gradients, in VASP, 2 runs (180 to 181 atoms): 738 to 841 s each on 16 vCPUs (AMD EPYC, Intel Xeon).", "single points with a core hole in r²SCAN, then LAK, then HSE06, in VASP, 2 runs (181 atoms): 3,593 to 4,094 s each on 16 vCPUs (AMD EPYC).", "LAK ground state, with core levels and field gradients, in VASP (181 atoms): 1,014 s on 16 vCPUs (AMD EPYC).", "HSE06 ground state, with core levels and field gradients, in VASP (181 atoms): 3,333 s on 16 vCPUs (Intel Xeon)."]}